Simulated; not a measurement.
{"formula": "Sr3Ca3TiS8", "space_group": "R-3m", "property": "spin–orbit splittings at the band edges", "method": {"name": "r²SCAN with spin–orbit coupling", "program": "dft", "known_error": "In our tests on 11 semiconductors with no atom heavier than tellurium, r²SCAN's split-off energies were typically 5% under the measured ones (in Carrier and Wei, arXiv:cond-mat/0403409), while its gaps are usually too narrow, and its spin splittings have had only one test against measurement (Sakano et al., arXiv:1205.3005)."}, "notes": ["The bands, and so the gap, were made self-consistent with spin–orbit coupling, with no atom moved.", "The crystal has an inversion, which with time reversal keeps every level twofold, so no band's spins are split.", "The remaining notes are on the crystal's structure and ground state.", "The gap in r²SCAN+rVV10 is typically 20 to 30% too narrow, by our tests."], "structure": {"cell": {"a": 8.058, "c": 20.272}, "sites": [["Sr", "9d", 0.5, 0, 0.5], ["Ca", "9e", 0.5, 0, 0], ["Ti", "3a", 0, 0, 0], ["S", "6c", 0, 0, 0.2549], ["S", "18h", 0.1481, 0.8519, 0.0699]], "relaxed_in": "r²SCAN+rVV10", "starting_structure": "a calculated one from the Alexandria database"}, "values": {"r²SCAN_gap_without_the_coupling_eV": 1.76, "r²SCAN_gap_with_the_coupling_eV": 1.73, "valence_top_at": "Γ", "conduction_bottom_at": "Γ", "valence_split_off_energy_eV": 0.093, "valence_spin_splitting_meV": 0, "valence_spin_splitting_coefficient_α_eV_Å": 0, "conduction_spin_splitting_meV": 0, "conduction_spin_splitting_coefficient_α_eV_Å": 0}, "ground_state": {"method": "r²SCAN+rVV10", "program": "dft", "energy_above_hull_meV_per_atom": 55, "magnetic_order": "none"}, "notes_on_the_results": {"notes": ["Without the coupling, the valence edge at Γ has three levels within 19 meV. With it, the second pair of levels there lies 10 meV lower than the first, and the third 99 meV lower. That fits one threefold level which the crystal field has split, with a split-off energy of 93 meV, though the levels' orbitals weren't examined.", "Without the coupling, the conduction edge at Γ has three levels within 23 meV. With it, the second pair of levels there lies 20 meV higher than the first, and the third 39 meV higher. The closest fit to one threefold level has a split-off energy of 25 meV, with the reverse of the coupling's sign in p orbitals. That doesn't count as a value, since unrelated levels can fit so small an energy by chance."]}, "run_times": {"this_property": ["r²SCAN single point, 2 runs (15 atoms): 14 s (3×3×3 k-mesh) and 21 s (5×5×5 k-mesh) on 4 vCPUs (AMD EPYC).", "r²SCAN single point with band energies, 2 runs (15 atoms, 3×3×3 k-mesh): 14 s (bands at 3 k-points) and 24 s (bands at 35 k-points) on 4 vCPUs (AMD EPYC).", "r²SCAN+SOC single point with band energies (15 atoms, 3×3×3 k-mesh, with a search for the band edges over many further k-points): 12 s on 16 vCPUs (AMD EPYC).", "Together these used 8.1 vCPU-minutes."]}}